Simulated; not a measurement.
{"formula": "YCoSn", "space_group": "C2/m", "property": "electric field gradients and quadrupole couplings", "method": {"name": "r²SCAN", "program": "dft", "known_error": "In our tests on 74 crystals, none a known magnet or with a U, 83 quadrupole couplings lay typically 10% from the measured ones, but small ones can be far off, and in four salts with nearly degenerate d orbitals Fe's Mössbauer splittings were mostly 1.6 to 3 times too large."}, "notes": ["The gradients are for atoms at rest. Vzz is the tensor's principal value of largest size. A coupling is the size of eQVzz/h, for the isotope's tabulated quadrupole moment Q (Stone, IAEA, INDC(NDS)-0833, 2021).", "Spin–orbit coupling is left out, which can move the gradients at and beside Sn. In our tests it moved some heavy elements' by next to nothing, and Bi's in Bi₂Se₃ by over half.", "The gradients are those of the magnetic state, whose order, uneven filling of the orbitals or slight distortion can give a site a gradient or an asymmetry that the structure's symmetry forbids. Where it makes a site's atoms differ, the largest is given. An NQR line leaves out the hyperfine field of that order, which would split it.", "The remaining notes are on the crystal's structure and ground state.", "r²SCAN puts the magnetic metals Cr, Fe and Co too low in energy beside many of their compounds, so one that has been made can seem unstable, most of all where that element is among its competing phases."], "caution": "Some of these results are doubtful; see the notes after them.", "values": {"sites": {"Y": {"Vzz_1e21_V_per_m2": -3.67, "asymmetry": 0.22}, "Co": {"Vzz_1e21_V_per_m2": 4.34, "asymmetry": 0.77, "Vzz_axis": "towards a neighbouring Y", "isotope": "59Co", "quadrupole_coupling_size_MHz": 44.0, "highest_NQR_line_MHz": 8.84}, "Sn": {"Vzz_1e21_V_per_m2": -16.3, "asymmetry": 0.99}}}, "structure": {"cell": {"a": 11.447, "b": 4.343, "c": 5.106, "beta": 100.51}, "sites": [["Y", "4i", 0.1291, 0, 0.3138], ["Co", "4i", 0.2076, 0, 0.855], ["Sn", "4i", 0.4035, 0, 0.2004]], "relaxed_in": "r²SCAN", "starting_structure": "a calculated one from the Alexandria database"}, "ground_state": {"method": "r²SCAN", "program": "dft", "energy_above_hull_meV_per_atom": 191, "magnetic_order": "antiferromagnetic"}, "notes_on_the_results": {"notes": ["By Löwdin's projections, Co's d orbitals hold 8.04 electrons, and dxy + dx²−y² − (dxz + dyz)/2 − dz² is −0.02, with z along the axis of Vzz. These counts move charge from anions to cations, so they compare only between sites with like neighbours, and to about 0.03 electron. A positive imbalance makes Vzz more positive, but uneven p orbitals, which aren't counted, often outweigh it.", "At Y and Sn, a coarser mesh of k-points may change the gradient by up to a quarter, or by 0.04 × 10²¹ V/m² where it is small.", "Where the asymmetry is near 1, Vzz's sign and axis say little.", "The remaining notes are on the crystal's structure and ground state.", "Another structure of this formula, one from the Materials Project in space group Pnma, lies 125 meV per atom below the crystal.", "DFT often gives a metal weak moments that the real one lacks, so this one's may not be real."]}, "run_times": {"this_property": ["r²SCAN single point with electric field gradients, 2 runs (6 atoms, spin-polarised): 3.0 min (3,360 k-points) and 4.0 min (1,536 k-points) on 16 vCPUs.", "r²SCAN single point (6 atoms, 768 k-points, spin-polarised): 1.8 min on 16 vCPUs (Intel Xeon).", "Together these used 2.3 vCPU-hours."]}}